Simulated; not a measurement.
{"material": "amorphous Hf₀.₇Sc₀.₃O₁.₈₅ on 4H-SiC", "family": "amorphous insulators on GaN and silicon carbide", "design": {"channel": "4H-SiC", "host": "Hf", "guest": "Sc", "share": 0.3, "nitrogen": 0}, "what": "one cell of amorphous Hf₀.₇Sc₀.₃O₁.₈₅", "formula": "Hf24Sc10O63", "method": "Quenched from the melt with the learned potential PET-MAD, which also gave the vibrations, and relaxed with its cell in r²SCAN (our DFT code). The gap with vibrations is from one snapshot, so its difference from the gap at rest is noisy. A gap is at Γ. It passes over one filled level for every 20 anions, and up to as many empty ones that are spread over fewer than ten atoms. The optical permittivity is from r²SCAN in VASP.", "check_against_measurements": {"summary": "Barriers for holes were compared with 18 photoemission values from three groups, mostly of simple oxides on GaN. A change of insulator within one group's values was 0.63 eV off, against 1.03 eV for predicting no change, but among the metal oxides alone it was hardly better than predicting no change. Barriers for electrons failed the same check (1.6 eV off, no better than no change), and oxynitrides, the interface's own dipole and the other properties are unchecked.", "properties": {"barrier for holes": {"bar": "missed, with an error in a change of 0.63 eV, where 0.5 was allowed and predicting no change gives 1.03", "least_change_taken_as_resolved": "0.65 eV"}}, "failed": {"barrier for electrons": "an error in a change of 1.63 eV, against a bar of 0.50 and 1.60 for predicting no change"}}, "known_limit": "Against 12 measured cases on GaN and SiC, ten of this method's conduction edges were within about 0.8 eV, as often high as low. MgO's was about 3 eV too low, and that of an oxide of Al and Ti 1.5 eV too high. So a change in the barrier for electrons between insulators was no better than predicting none.", "caveats": ["By our own rule, a cell is partly crystallised if its cations' strongest Bragg peak is over half a perfect crystal's. Glassy ones have 0.15 to 0.4 of it, and some lie between.", "The hybrid's gaps of these glasses can miss those of real films by about 2 eV either way. Silica's is 9.9 eV against a measured 8.9 (Afanas'ev and Stesmans, 2000), and MgO's barriers on GaN are 2.3 eV for holes and 0.1 for electrons, against a measured 1.2 and 2.8 (Supardan and colleagues, 2019)."], "quench_ps": 13.8, "partly_crystallised": true, "density_g_cm3": 8.08, "optical_permittivity_zz": 4.338, "gap_ev": {"r2scan": 4.624, "hse06": 5.819, "dielectric_dependent_pbe0": 6.39, "dielectric_dependent_pbe0_with_vibrations": 6.128}, "cations": {"Hf": {"anions_around": 6.583, "median_bond_angstrom": 2.113}, "Sc": {"anions_around": 6.3, "median_bond_angstrom": 2.157}}, "largest_force_left_ev_angstrom": 0.062, "structure_from_learned_potential": {"lattice_angstrom": [[10.575, 0.0, 0.0], [0.0, 10.575, 0.0], [0.0, 0.0, 10.575]], "sites_fractional": [["Hf", 0.1792, 0.8183, 0.0989], ["O", 0.9694, 0.2294, 0.1106], ["O", 0.7109, 0.6628, 0.5607], ["O", 0.2782, 0.4259, 0.0342], ["Hf", 0.3184, 0.5225, 0.1951], ["Hf", 0.5244, 0.7754, 0.0973], ["Sc", 0.4856, 0.31, 0.7063], ["Hf", 0.0317, 0.7532, 0.5444], ["O", 0.1805, 0.6525, 0.2049], ["O", 0.646, 0.5127, 0.3727], ["O", 0.4935, 0.4727, 0.5824], ["Hf", 0.6426, 0.028, 0.3193], ["O", 0.4235, 0.2538, 0.5245], ["O", 0.5715, 0.5782, 0.8337], ["O", 0.0977, 0.9313, 0.6759], ["Sc", 0.994, 0.0353, 0.1822], ["Hf", 0.8104, 0.2104, 0.6843], ["O", 0.1288, 0.2131, 0.91], ["Hf", 0.514, 0.3723, 0.4017], ["O", 0.3694, 0.8905, 0.0763], ["O", 0.5343, 0.0905, 0.184], ["O", 0.0116, 0.9008, 0.4298], ["O", 0.3822, 0.9498, 0.829], ["O", 0.663, 0.8532, 0.2191], ["Sc", 0.8309, 0.5197, 0.5812], ["Hf", 0.3469, 0.0504, 0.2115], ["O", 0.8532, 0.3366, 0.535], ["O", 0.5488, 0.1128, 0.6851], ["Sc", 0.7519, 0.9152, 0.6094], ["Hf", 0.091, 0.3594, 0.0397], ["Hf", 0.3076, 0.5378, 0.5731], ["O", 0.5004, 0.3669, 0.9015], ["O", 0.1375, 0.4079, 0.2385], ["O", 0.1653, 0.3991, 0.5557], ["Hf", 0.0113, 0.6067, 0.8716], ["Hf", 0.1948, 0.2943, 0.392], ["O", 0.6292, 0.1396, 0.9546], ["Hf", 0.3871, 0.5278, 0.8923], ["O", 0.5065, 0.4121, 0.2032], ["O", 0.7835, 0.0303, 0.7705], ["Hf", 0.0388, 0.0543, 0.5336], ["O", 0.3267, 0.2236, 0.2861], ["O", 0.3231, 0.8904, 0.5942], ["O", 0.6021, 0.8514, 0.7121], ["O", 0.6361, 0.8663, 0.9725], ["Sc", 0.9972, 0.5666, 0.2581], ["Hf", 0.3456, 0.8136, 0.4167], ["O", 0.3636, 0.6621, 0.7353], ["O", 0.0889, 0.4324, 0.8503], ["O", 0.6674, 0.6351, 0.0722], ["O", 0.8928, 0.8139, 0.6652], ["O", 0.1381, 0.9155, 0.9103], ["Sc", 0.9452, 0.9185, 0.8356], ["O", 0.8363, 0.0861, 0.5255], ["Hf", 0.1562, 0.2991, 0.7333], ["Hf", 0.5604, 0.6743, 0.6717], ["O", 0.8549, 0.5351, 0.7719], ["O", 0.3345, 0.4642, 0.386], ["O", 0.3048, 0.1719, 0.747], ["O", 0.2138, 0.6887, 0.4862], ["O", 0.9069, 0.758, 0.9261], ["O", 0.9865, 0.5221, 0.0529], ["O", 0.3681, 0.1581, 0.0371], ["O", 0.2426, 0.8943, 0.2812], ["O", 0.8499, 0.2785, 0.8616], ["Hf", 0.5762, 0.9902, 0.8453], ["O", 0.8292, 0.6526, 0.2395], ["Hf", 0.8465, 0.2499, 0.3658], ["Hf", 0.3852, 0.0719, 0.586], ["O", 0.1048, 0.6757, 0.7106], ["Hf", 0.7103, 0.4963, 0.1923], ["O", 0.1708, 0.0404, 0.1116], ["Hf", 0.2542, 0.0743, 0.9231], ["O", 0.6753, 0.3481, 0.7055], ["O", 0.8085, 0.0928, 0.2441], ["O", 0.469, 0.6939, 0.5059], ["Sc", 0.5209, 0.262, 0.0648], ["O", 0.3154, 0.4238, 0.7403], ["O", 0.8678, 0.4104, 0.274], ["Sc", 0.6342, 0.7143, 0.382], ["O", 0.6497, 0.2297, 0.379], ["O", 0.6603, 0.8917, 0.4513], ["O", 0.961, 0.5994, 0.464], ["O", 0.4582, 0.7193, 0.277], ["O", 0.193, 0.6905, 0.9346], ["O", 0.7123, 0.3524, 0.0606], ["Hf", 0.8107, 0.1783, 0.0109], ["O", 0.438, 0.0005, 0.3983], ["O", 0.0301, 0.1803, 0.367], ["Hf", 0.2366, 0.8155, 0.7683], ["O", 0.8898, 0.0057, 0.0095], ["O", 0.0063, 0.1899, 0.6764], ["Sc", 0.8133, 0.7894, 0.0935], ["O", 0.9993, 0.8435, 0.157], ["O", 0.2113, 0.1319, 0.5126], ["Sc", 0.7074, 0.4388, 0.87], ["O", 0.4111, 0.6246, 0.0546]]}, "structure_after_r2scan": {"lattice_angstrom": [[10.543, -0.085, 0.279], [-0.085, 10.493, 0.007], [0.279, 0.007, 10.673]], "sites_fractional": [["Hf", 0.1846, 0.8152, 0.1018], ["O", 0.9574, 0.2301, 0.1111], ["O", 0.7133, 0.6606, 0.5553], ["O", 0.2743, 0.4264, 0.0372], ["Hf", 0.3177, 0.5195, 0.1985], ["Hf", 0.5284, 0.7722, 0.092], ["Sc", 0.4879, 0.3198, 0.7067], ["Hf", 0.0324, 0.747, 0.5518], ["O", 0.1799, 0.6503, 0.2075], ["O", 0.6388, 0.5117, 0.3675], ["O", 0.4913, 0.4746, 0.5798], ["Hf", 0.6397, 0.0268, 0.3149], ["O", 0.425, 0.2544, 0.5285], ["O", 0.5608, 0.5905, 0.8297], ["O", 0.0948, 0.9311, 0.6803], ["Sc", 0.9883, 0.0357, 0.1676], ["Hf", 0.8012, 0.2111, 0.6821], ["O", 0.1276, 0.2115, 0.9187], ["Hf", 0.5104, 0.3688, 0.3963], ["O", 0.3755, 0.8878, 0.0735], ["O", 0.5395, 0.094, 0.1791], ["O", 0.0079, 0.8939, 0.4421], ["O", 0.3836, 0.9546, 0.8226], ["O", 0.6625, 0.8548, 0.2083], ["Sc", 0.8233, 0.5139, 0.5926], ["Hf", 0.3506, 0.0509, 0.2107], ["O", 0.8554, 0.3347, 0.533], ["O", 0.5581, 0.125, 0.6825], ["Sc", 0.7593, 0.9102, 0.5989], ["Hf", 0.0871, 0.3632, 0.0477], ["Hf", 0.3064, 0.5374, 0.5757], ["O", 0.4994, 0.3742, 0.9011], ["O", 0.1357, 0.406, 0.2452], ["O", 0.1655, 0.3951, 0.5645], ["Hf", 0.0083, 0.6034, 0.8746], ["Hf", 0.1953, 0.2943, 0.3978], ["O", 0.629, 0.1427, 0.9461], ["Hf", 0.3718, 0.5395, 0.8925], ["O", 0.5077, 0.4113, 0.1999], ["O", 0.7813, 0.0253, 0.7665], ["Hf", 0.0404, 0.0541, 0.5346], ["O", 0.3326, 0.226, 0.289], ["O", 0.3235, 0.8911, 0.594], ["O", 0.5979, 0.8577, 0.6986], ["O", 0.635, 0.8638, 0.9596], ["Sc", 0.992, 0.5689, 0.2679], ["Hf", 0.3501, 0.8139, 0.4155], ["O", 0.3593, 0.6643, 0.7285], ["O", 0.0849, 0.4293, 0.8589], ["O", 0.6788, 0.6276, 0.064], ["O", 0.8882, 0.8058, 0.6728], ["O", 0.14, 0.9127, 0.9139], ["Sc", 0.9416, 0.9168, 0.8307], ["O", 0.838, 0.0869, 0.5275], ["Hf", 0.1514, 0.2946, 0.7399], ["Hf", 0.556, 0.6783, 0.6634], ["O", 0.8553, 0.5397, 0.7791], ["O", 0.333, 0.4632, 0.3881], ["O", 0.3007, 0.1701, 0.7471], ["O", 0.2153, 0.6873, 0.4892], ["O", 0.9117, 0.7581, 0.9294], ["O", 0.9846, 0.5265, 0.0615], ["O", 0.3689, 0.1565, 0.0373], ["O", 0.2482, 0.8907, 0.2818], ["O", 0.8495, 0.2795, 0.8513], ["Hf", 0.5799, 0.9904, 0.8397], ["O", 0.8199, 0.6559, 0.2487], ["Hf", 0.8495, 0.2461, 0.3661], ["Hf", 0.389, 0.0741, 0.5917], ["O", 0.1047, 0.6757, 0.7174], ["Hf", 0.7122, 0.4921, 0.1902], ["O", 0.1747, 0.0363, 0.1164], ["Hf", 0.2545, 0.0747, 0.9263], ["O", 0.6798, 0.3682, 0.704], ["O", 0.818, 0.0798, 0.261], ["O", 0.471, 0.6961, 0.5008], ["Sc", 0.5189, 0.2661, 0.0593], ["O", 0.3121, 0.4238, 0.7453], ["O", 0.8652, 0.4107, 0.274], ["Sc", 0.6421, 0.7124, 0.3746], ["O", 0.6513, 0.2295, 0.3738], ["O", 0.6686, 0.8902, 0.4435], ["O", 0.9613, 0.5946, 0.4685], ["O", 0.4608, 0.7183, 0.2739], ["O", 0.2078, 0.684, 0.9342], ["O", 0.7127, 0.3516, 0.0555], ["Hf", 0.8079, 0.1822, 0.9989], ["O", 0.4422, 0.0003, 0.3969], ["O", 0.035, 0.1812, 0.3718], ["Hf", 0.2376, 0.8193, 0.7657], ["O", 0.8851, 0.0056, 0.0076], ["O", 0.0029, 0.1869, 0.6777], ["Sc", 0.8198, 0.787, 0.0972], ["O", 0.0, 0.8407, 0.1575], ["O", 0.2161, 0.1284, 0.5129], ["Sc", 0.6934, 0.4563, 0.8759], ["O", 0.4163, 0.6192, 0.057]]}, "run_times": ["r²SCAN and HSE06 on the channel's crystal in our DFT code (8 atoms): 8 s on 16 vCPUs (Intel Xeon).", "melt, quench and vibrations of the glass with PET-MAD, 6 runs (97 atoms): 1,925 to 2,149 s each on 4 vCPUs (AMD EPYC).", "r²SCAN relaxation of the glass in our DFT code, 6 runs (97 atoms): 108 to 354 s each on 16 vCPUs (AMD EPYC, Intel Xeon).", "levels of the glass in our DFT code, once with HSE06 and twice with dielectric-dependent PBE0, 6 runs (97 atoms): 325 to 1,279 s each on 16 vCPUs (AMD EPYC, Intel Xeon).", "melt and quench of the insulator on the channel with PET-MAD, 10 runs (274 atoms): 1,068 to 1,601 s each on 16 vCPUs (AMD EPYC).", "r²SCAN relaxation of the stack in our DFT code, 10 runs (370 atoms): 255 to 606 s each on 16 vCPUs (Intel Xeon)."]}